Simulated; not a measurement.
{"formula": "La6Rh2IrPt", "space_group": "R3", "property": "relaxed structure and formation energy", "method": {"name": "r²SCAN", "program": "our DFT code", "known_error": "On alloys and other crystals with few anions or none in our tests, it missed measured formation enthalpies by 0.05 eV per atom and volumes by 1.5% on average. Its competing phases and elements may have used any of our builds. Put on one zero, their energies agreed within 0.13 meV per atom in nine of ten, but about one magnetic run in fifty ended in another state."}, "notes": ["A learned potential took the relaxation's first steps, and DFT finished it. No distortion of lower symmetry was looked for, except any that an order of spins or orbitals brings, so the crystal may be unstable against one.", "The values with spin–orbit coupling rest on a further run, with no atom moved. All the others leave it out. In our tests on six compounds, our DFT code and VASP differed by 0.01 eV per atom on average in the coupling's effect on the formation energy.", "The hull is built from a list of measured and predicted phases of these elements, in the same method. Most of those were relaxed by a learned potential and then loosely by DFT, which in a few left the potential's cell as it was.", "In our tests the cohesive energies of 22 transition metals missed by 0.4 eV per atom on average, and a compound carries its elements' errors in proportion.", "The states at the Fermi level are averaged over about 0.1 eV.", "A label such as La1 counts that element's sites, in the structure's order.", "The formation energy is relative to double hcp La, fcc Rh, fcc Ir and fcc Pt.", "Our list of phases has no other structure of this formula, so none was compared."], "values": {"formation_energy_eV_per_atom": -0.777, "energy_above_hull_meV_per_atom": 34, "cohesive_energy_eV_per_atom": 5.5, "band_gap_eV": 0.0, "states_at_fermi_level_per_eV_per_atom": 0.67, "unenhanced_sommerfeld_coefficient_mJ_per_K2_per_mol_of_atoms": 1.57, "density_g_per_cm3": 7.85, "volume_Å3_per_atom": 30.19, "magnetic_order": "none", "formation_energy_with_spin_orbit_eV_per_atom": -0.758, "band_gap_with_spin_orbit_eV": 0.0, "states_at_fermi_level_with_spin_orbit_per_eV_per_atom": 0.67, "dimensions_of_bonding": 3, "is_polar": true, "nearest_neighbours_Å": {"La–Ir": 2.88, "La–Rh": 2.9, "La–Pt": 2.96}, "neighbours": {"La1": "2 Rh at 2.91 and 2.95 Å, 1 Ir at 2.91 Å and 1 Pt at 2.96 Å", "La2": "1 Ir at 2.88 Å, 2 Rh at 2.90 and 2.94 Å and 1 Pt at 2.99 Å", "Rh1": "6 La (3 at 2.91 and 3 at 2.94 Å) and 1 Pt at 3.24 Å", "Rh2": "6 La (3 at 2.90 and 3 at 2.95 Å) and 1 Ir at 3.28 Å", "Ir": "6 La (3 at 2.88 and 3 at 2.91 Å) and 1 Rh at 3.28 Å", "Pt": "6 La (3 at 2.96 and 3 at 2.99 Å) and 1 Rh at 3.24 Å"}, "lowest_mixture_of_other_formulas": [{"formula": "La4Rh3", "space_group": "I-43d", "share_of_atoms": 0.467, "formation_energy_eV_per_atom": -0.736, "structure_is_from": "the Materials Project"}, {"formula": "La2Ir", "space_group": "Pnma", "share_of_atoms": 0.3, "formation_energy_eV_per_atom": -0.685, "structure_is_from": "Alexandria"}, {"formula": "La4Pt3", "space_group": "R-3c", "share_of_atoms": 0.233, "formation_energy_eV_per_atom": -1.126, "structure_is_from": "Alexandria"}], "energy_above_that_mixture_meV_per_atom": 34}, "structure": {"cell": {"a": 7.23, "c": 20.006}, "sites": [["La", "9b", -0.0003, 0.3382, 0], ["La", "9b", -0.0006, 0.6599, 0.8308], ["Rh", "3a", 0, 0, 0.0786], ["Rh", "3a", 0, 0, 0.5802], ["Ir", "3a", 0, 0, 0.4163], ["Pt", "3a", 0, 0, 0.9164]], "relaxed_in": "r²SCAN", "before_relaxation": {"source": "a calculated one from the Alexandria database", "space_group": "R3", "cell": {"a": 7.238, "c": 20.049}, "sites": [["La", "9b", 0.0005, 0.341, 0], ["La", "9b", 0.0016, 0.6632, 0.8309], ["Rh", "3a", 0, 0, 0.0783], ["Rh", "3a", 0, 0, 0.5798], ["Ir", "3a", 0, 0, 0.4171], ["Pt", "3a", 0, 0, 0.9173]]}}, "notes_on_the_results": {"notes": ["No lower state came from starting with parallel spins."]}, "run_times": {"relaxation_and_ground_state": ["The learned potential PET-MAD, first guess at the structure, which DFT may not use (10 atoms): 13 s on 4 vCPUs (AMD EPYC).", "Our DFT code, r²SCAN single point, 4 runs (10 atoms): from 17 s (5×5×5 k-mesh, light settings) to 74 s (50 k-points, spin-polarised) on 4 vCPUs (AMD EPYC), summing to 3.2 min.", "Our DFT code, r²SCAN single point (10 atoms, 7×7×7 k-mesh): 16 s on 16 vCPUs (AMD EPYC).", "Our DFT code, r²SCAN relaxation (10 atoms, 162 k-points, 5 steps): 21 s on 16 vCPUs (AMD EPYC).", "Our DFT code, r²SCAN single point with band energies (10 atoms, 196 k-points, bands at 145 k-points): 33 s on 16 vCPUs (AMD EPYC).", "Our DFT code, r²SCAN single point with density of states (10 atoms, 4×4×4 k-mesh, 8×8×8 k-mesh for the density of states): 15 s on 16 vCPUs (AMD EPYC).", "Our DFT code, r²SCAN+SOC single point with density of states (10 atoms, 4×4×4 k-mesh, 8×8×8 k-mesh for the density of states): 69 s on 16 vCPUs (AMD EPYC).", "Together these used 55 vCPU-minutes."]}}